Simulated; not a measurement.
{"formula": "CrPO2", "space_group": "P2/c", "property": "magnetocrystalline anisotropy and orbital moments", "method": {"name": "r²SCAN with spin–orbit coupling, by second variation with a local stand-in for r²SCAN's exchange–correlation kernel in the spins' response", "program": "dft", "known_error": "On 20 ferromagnetic metals in our tests, given their measured structures and orders, it had the measured easy direction for 15 and the anisotropy constant within a factor of two for 10, but another order can reverse its sign."}, "notes": ["The finest k-mesh has 1,792 points, with 105 empty bands and a smearing of 0.1 eV.", "In the calculated order, spins are opposed in all of the Cr–Cr pairs at 2.88 Å and in none at 2.98 Å. The real crystal's pattern can be another.", "The remaining notes are on the crystal's structure and ground state.", "r²SCAN+U can choose the wrong magnetic order, or give one to a crystal that really has none."], "caution": "The crystal's structure or ground state is in some doubt; see the notes after the results.", "values": {"anisotropy_constant_MJ_per_m3": null}, "structure": {"cell": {"a": 6.327, "b": 2.873, "c": 5.105, "beta": 106.2}, "sites": [["Cr", "2e", 0, 0.2318, 0.25], ["P", "2f", 0.5, 0.6462, 0.25], ["O", "4g", 0.1726, 0.277, 0.6397]], "relaxed_in": "r²SCAN+U (U = 1 eV on Cr)", "starting_structure": "a calculated one from the Alexandria database"}, "ground_state": {"method": "r²SCAN+U", "program": "dft", "energy_above_hull_meV_per_atom": 444, "magnetic_order": "antiferromagnetic"}, "notes_on_the_results": {"notes": ["None of the figures below is given as a value, since it is an oxide or a halide that comes out as a metal, which is often false and then spoils the anisotropy.", "Spin–orbit coupling is added to the collinear state by second variation. In r²SCAN the spin moments within atomic spheres are Cr ±2.35 μB. This calculation leaves out the U, so its moments and gap differ from the ground state's.", "The easiest direction comes out as [1 0 0.40]. Spins along [−0.04 0 1] cost 0.0373 meV per magnetic atom more, and along b, the hardest, 0.0554. The barrier between the first two is K = 0.134 MJ/m³, to within about 0.001 from the k-points and their smearing.", "Orbital moments within atomic spheres, in second variation, with the spins along [1 0 0.40] and then along [−0.04 0 1], and positive where parallel to the atom's spin: Cr −0.023 and −0.022 μB.", "The remaining notes are on the crystal's structure and ground state.", "The crystal's relaxation began in space group R-3m with 4 atoms in the primitive cell, and didn't keep that symmetry.", "Another structure of this formula, one from Alexandria in space group C2/m, lies 107 meV per atom below the crystal.", "Against the structure on which the magnetic orders were first compared, the lowest one's relaxation strains the crystal by up to 2.3% and shifts atoms by up to 0.31 Å.", "The crystal comes out as a metal with its U, which suits insulators: a U favours moments, and an order of charges or orbitals that would open a gap can be missed."]}, "run_times": {"this_property": ["r²SCAN single point with force-theorem magnetic anisotropy, 2 runs (16 atoms, 224 k-points, spin-polarised): 35 s and 2.9 min (1,792-point k-mesh for the non-self-consistent bands) on 16 vCPUs (AMD EPYC).", "pymatgen, Ewald sums of magnetic dipoles: 1 s on 4 vCPUs (Intel Xeon).", "Together these used 56 vCPU-minutes."]}}